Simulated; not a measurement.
{"formula": "ScNi2Ag", "space_group": "P4/mmm", "property": "plasma frequency and Fermi velocity", "method": {"name": "r²SCAN", "program": "The DFT code and BoltzTraP2 26.3.1", "known_error": "In our tests on 28 metals, its plasma frequencies missed the measured ones by 13% in the median and were mostly too high, most of all in the magnets Fe and FeSn, at 1.7 and 2.6 times the measured."}, "notes": ["BoltzTraP2 interpolated the bands from 320 irreducible k-points. The sums over the Fermi surface are at 300 K, without spin–orbit coupling. The plasma frequency is Drude's, unscreened. All electrons are taken to have one mean free path λ, which isn't calculated. Correlations that make electrons heavier are left out."], "structure": {"cell": {"a": 3.971, "c": 3.58}, "sites": [["Sc", "1a", 0, 0, 0], ["Ni", "2e", 0, 0.5, 0.5], ["Ag", "1c", 0.5, 0.5, 0]], "relaxed_in": "r²SCAN", "starting_structure": "a calculated one from the Alexandria database"}, "values": {"plasma_frequency_eV": 2.81, "rms_fermi_velocity_1e5_m_per_s": 3.67, "resistivity_times_mean_free_path_1e-16_ohm_m2": 32.5, "lowest_plasma_frequency_eV": 2.18, "highest_plasma_frequency_eV": 3.07, "resistivity_times_mean_free_path_along_best_axis_1e-16_ohm_m2": 25.9, "resistivity_times_mean_free_path_along_worst_axis_1e-16_ohm_m2": 66.0}, "ground_state": {"method": "r²SCAN", "program": "dft", "energy_above_hull_meV_per_atom": 140, "magnetic_order": "none"}, "notes_on_the_results": {"notes": ["The plasma frequency is 3.07 eV in the ab plane and 2.18 along c, with a root mean square of 2.81. On their own k-mesh, these sums have 0.32 states per eV and atom at the Fermi level.", "The resistivity times λ is 25.9 × 10⁻¹⁶ Ω m² in the ab plane and 66.0 along c, with a harmonic mean of 32.5."]}, "run_times": {"this_property": ["r²SCAN single point with band energies, 3 runs (4 atoms, 768 k-points): from 11 s (bands at 135 k-points) to 13 s (bands at 320 k-points) on 4 vCPUs (Intel Xeon), summing to 35 s.", "BoltzTraP2, band interpolation and Boltzmann transport, 2 runs (4 atoms, 3 bands): 8 s (320 irreducible k-points) and 12 s (135 irreducible k-points) on 4 vCPUs (AMD EPYC).", "Together these used 3.7 vCPU-minutes."]}}